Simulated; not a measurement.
{"formula": "Rb2ZnI4", "space_group": "P2_1/m", "property": "surface energy and band edges", "of": {"face": "(0 1 1)", "termination": "Rb, with I at 0.21 Å beneath it as cut"}, "method": {"name": "r²SCAN+rVV10 on a slab, with HSE06 for the band edges that are marked so", "program": "dft", "known_error": "In our tests on ten faces, ionisation energies were on average 0.4 eV off in HSE06 and 0.8 in r²SCAN, and up to 1.1 and 1.7 too low (MgO), and seven faces' affinities 0.3 and 0.4 eV off on average, and up to 0.9 and 1.2; the surface energy is untested."}, "notes": ["The cut breaks 10.5 Rb–I (3.69 to 4.23 Å) bonds per nm², for the two new faces together.", "The slab is bare and stoichiometric. A learned potential (PET-OMat) chose its cut and starting positions, from which r²SCAN+rVV10 relaxed it, with its middle held. A reconstruction may have been missed.", "The remaining notes are on the crystal's structure and ground state.", "The gap of a halide in r²SCAN+rVV10 is typically 25 to 35% too narrow, by our tests.", "With spin–orbit coupling a gap in r²SCAN+rVV10 is usually too narrow, so it needn't be nearer the real one than the gap without."], "structure": {"cell": {"a": 7.567, "b": 8.058, "c": 10.287, "beta": 109.81}, "sites": [["Rb", "2e", 0.1942, 0.25, 0.0376], ["Rb", "2e", 0.2967, 0.25, 0.5869], ["Zn", "2e", 0.8037, 0.25, 0.2163], ["I", "2e", 0.5798, 0.25, 0.3596], ["I", "2e", 0.6308, 0.25, 0.9472], ["I", "4f", 0.0256, 0.5066, 0.2799]], "relaxed_in": "r²SCAN+rVV10", "starting_structure": "a calculated one from the Materials Project", "slab": {"atoms": 42, "thickness_A": 18.6, "surface_cell": {"a": 7.57, "b": 13.07, "gamma": 74.5}}}, "values": {"surface_energy_J_per_m2": 0.15, "ionisation_energy_eV": 5.66, "electron_affinity_eV": 2.07, "ionisation_energy_hse06_eV": 6.03, "electron_affinity_hse06_eV": 1.86, "gap_at_face_eV": 3.59, "tensile_surface_stress_averaged_over_directions_N_per_m": 0.1, "outer_atoms_move_out_from_slab_middle_A": {"Rb": -0.34}}, "ground_state": {"method": "r²SCAN+rVV10", "program": "dft", "energy_above_hull_meV_per_atom": 0, "magnetic_order": "none"}, "notes_on_the_results": {"notes": ["The values leave out spin–orbit coupling, which takes the crystal's gap from 3.59 to 3.37 eV, and can move both band edges."]}, "run_times": {"this_property": ["The learned potential PET-OMat, first guess at the structure, which DFT may not use (14 atoms): 11 s on 4 vCPUs (Intel Xeon).", "The learned potential PET-OMat, screening and relaxations of candidate slabs, 3 runs (at most 128 atoms): from 76 s (1 face) to 6.8 min (14 faces) on 16 vCPUs, summing to 9.4 min.", "r²SCAN+rVV10 relaxation in a fixed cell, 8 runs (6 k-points, cell with vacuum): from 23 s (42 atoms, 4 steps) to 67 s (42 atoms, 7 steps) on 16 vCPUs (AMD EPYC), summing to 5.1 min.", "r²SCAN+rVV10 single point, 9 runs (cell with vacuum): from 7 s (28 atoms, 4 k-points) to 34 s (42 atoms, 6 k-points) on 16 vCPUs (AMD EPYC), summing to 3.2 min.", "r²SCAN+rVV10 single point, 6 runs: from 12 s (14 atoms, 3×3×3 k-mesh) to 36 s (28 atoms, 4 k-points, cell with vacuum) on 4 vCPUs (AMD EPYC), summing to 2.1 min.", "r²SCAN+rVV10 single point with band energies, 4 runs (42 atoms, cell with vacuum): from 50 s to 84 s (both of those: 6 k-points, bands at 17 k-points) on 16 vCPUs (AMD EPYC), summing to 4.2 min.", "r²SCAN+rVV10 single point with band energies, 2 runs (14 atoms, bands at 1 k-point): 10 s (12 k-points) and 11 s (18 k-points) on 4 vCPUs (AMD EPYC).", "HSE06 single point with band energies (14 atoms, 12 k-points, bands at 2 k-points): 22 s on 16 vCPUs (AMD EPYC).", "HSE06 single point, 4 runs (28 atoms, cell with vacuum): from 28 s to 61 s (both of those: 4 k-points) on 16 vCPUs (AMD EPYC), summing to 3.1 min.", "Together these used 7.0 vCPU-hours.", "These runs were for 4 cuts of its faces together."]}}